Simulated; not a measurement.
{"formula": "Ba2Ni2Ag", "space_group": "Immm", "property": "relaxed structure and formation energy", "method": {"name": "r²SCAN", "program": "dft", "known_error": "On alloys and other crystals with few anions or none in our tests, it missed measured formation enthalpies by 0.05 eV per atom and volumes by 1.5% on average. Its competing phases and elements may have used any of our builds. Put on one zero, their energies agreed within 0.13 meV per atom in nine of ten, but about one magnetic run in fifty ended in another state."}, "notes": ["The hull is built from a list of measured and predicted phases of these elements, in the same method. Most of those were relaxed by a learned potential and then loosely by DFT, which in a few left the potential's cell as it was.", "In our tests the cohesive energies of 22 transition metals missed by 0.4 eV per atom on average, and a compound carries its elements' errors in proportion.", "The states at the Fermi level are averaged over about 0.1 eV.", "The formation energy is relative to bcc Ba, ferromagnetic fcc Ni and fcc Ag.", "Our list of phases has no other structure of this formula, so none was compared."], "values": {"formation_energy_eV_per_atom": 0.051, "energy_above_hull_meV_per_atom": 166, "cohesive_energy_eV_per_atom": 3.2, "band_gap_eV": 0.0, "states_at_fermi_level_per_eV_per_atom": 0.47, "unenhanced_sommerfeld_coefficient_mJ_per_K2_per_mol_of_atoms": 1.12, "density_g_per_cm3": 6.69, "volume_Å3_per_atom": 24.83, "magnetic_order": "none", "dimensions_of_bonding": 3, "is_polar": false, "nearest_neighbours_Å": {"Ni–Ni": 2.43, "Ni–Ag": 2.65, "Ba–Ni": 3.15}, "neighbours": {"Ba": "6 Ni (2 at 3.15 and 4 at 3.36 Å), 4 Ag (2 at 3.33 and 2 at 3.74 Å) and 5 Ba (1 at 3.64 and 4 at 3.81 Å)", "Ni": "2 Ni at 2.43 and 3.14 Å, 2 Ag at 2.65 Å and 6 Ba (2 at 3.15 and 4 at 3.36 Å)", "Ag": "4 Ni at 2.65 Å and 8 Ba (4 at 3.33 and 4 at 3.74 Å) [icosahedron]"}, "lowest_mixture_of_other_formulas": [{"formula": "Ba2Ni3", "space_group": "P-3m1", "share_of_atoms": 0.5, "formation_energy_eV_per_atom": -0.018, "structure_is_from": "OQMD"}, {"formula": "BaAg", "space_group": "Pnma", "share_of_atoms": 0.4, "formation_energy_eV_per_atom": -0.267, "structure_is_from": "the Materials Project"}, {"formula": "Ni", "share_of_atoms": 0.1}], "energy_above_that_mixture_meV_per_atom": 166}, "structure": {"cell": {"a": 4.706, "b": 5.578, "c": 9.46}, "sites": [["Ba", "4i", 0, 0, 0.3076], ["Ni", "4g", 0, 0.2183, 0], ["Ag", "2b", 0, 0.5, 0.5]], "relaxed_in": "r²SCAN", "before_relaxation": {"source": "a guess, made by putting other elements into a structure that a learned potential had relaxed, and scaling its cell", "space_group": "Immm", "cell": {"a": 4.724, "b": 5.928, "c": 8.791}, "sites": [["Ba", "4i", 0, 0, 0.2998], ["Ni", "4g", 0, 0.2689, 0], ["Ag", "2b", 0, 0.5, 0.5]]}}, "notes_on_the_results": {"notes": ["DFT reaches this structure both by itself and after a learned potential has taken the relaxation's first steps. No distortion of lower symmetry was looked for, except any that an order of spins or orbitals brings, so the crystal may be unstable against one.", "No lower state came from starting with parallel or opposed spins."]}, "run_times": {"relaxation_and_ground_state": ["The learned potential PET-OMat, first guess at the structure, which DFT may not use (5 atoms): 8 s on 4 vCPUs (AMD EPYC).", "r²SCAN single point, 8 runs (5 atoms): from 8 s (256 k-points, light settings) to 23 s (256 k-points, spin-polarised, light settings) on 4 vCPUs (AMD EPYC), summing to 1.7 min.", "r²SCAN single point, 4 runs (10 atoms, 128 k-points, spin-polarised, light settings): 8 to 11 s each on 16 vCPUs (AMD EPYC), summing to 40 s.", "r²SCAN relaxation, 3 runs (5 atoms): from 8 s (128 k-points, 2 steps) to 27 s (300 k-points, 10 steps) on 4 vCPUs (AMD EPYC), summing to 52 s.", "r²SCAN single point with band energies (5 atoms, 432 k-points, bands at 322 k-points): 11 s on 16 vCPUs (AMD EPYC).", "Together these used 24 vCPU-minutes."]}}